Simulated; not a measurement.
{"formula": "Ba3ScP3", "space_group": "P2_1/c", "property": "spin–orbit splittings at the band edges", "method": {"name": "r²SCAN with spin–orbit coupling", "program": "dft", "known_error": "In our tests on 11 semiconductors with no atom heavier than tellurium, r²SCAN's split-off energies were typically 5% under the measured ones (in Carrier and Wei, arXiv:cond-mat/0403409), while its gaps are usually too narrow, and its spin splittings have had only one test against measurement (Sakano et al., arXiv:1205.3005)."}, "notes": ["The bands, and so the gap, were made self-consistent with spin–orbit coupling, with no atom moved.", "The crystal has an inversion, which with time reversal keeps every level twofold, so no band's spins are split.", "Coordinates of k are in the reciprocal axes of the conventional cell.", "The remaining notes are on the crystal's structure and ground state.", "The gap in r²SCAN+rVV10 is typically 20 to 30% too narrow, by our tests."], "caution": "The crystal's structure or ground state is in some doubt; see the notes after the results.", "values": {"r²SCAN_gap_without_the_coupling_eV": 1.56, "r²SCAN_gap_with_the_coupling_eV": 1.56, "valence_top_at": "near k = (0.5, 0.46, 0)", "conduction_bottom_at": "near k = (0.03, 0.48, 0.01)", "valence_spin_splitting_meV": 0, "valence_spin_splitting_coefficient_α_eV_Å": 0, "conduction_spin_splitting_meV": 0, "conduction_spin_splitting_coefficient_α_eV_Å": 0}, "structure": {"cell": {"a": 9.136, "b": 7.93, "c": 12.71, "beta": 95.85}, "sites": [["Ba", "4e", 0.0782, 0.1589, 0.1318], ["Ba", "4e", 0.3235, 0.7264, 0.7903], ["Ba", "4e", 0.3957, 0.2296, 0.9228], ["Sc", "4e", 0.1653, 0.5869, 0.0518], ["P", "4e", 0.0872, 0.0567, 0.3741], ["P", "4e", 0.2574, 0.6181, 0.5161], ["P", "4e", 0.3654, 0.0769, 0.6613]], "relaxed_in": "r²SCAN+rVV10", "starting_structure": "a calculated one from the Alexandria database"}, "ground_state": {"method": "r²SCAN+rVV10", "program": "dft", "energy_above_hull_meV_per_atom": 5, "magnetic_order": "none"}, "notes_on_the_results": {"notes": ["Without the coupling, neither edge is a threefold level that lies clear of the other bands, so no split-off energy is given.", "The remaining notes are on the crystal's structure and ground state.", "The crystal lies 5 meV per atom above another structure of this formula, one built by analogy with a form of Ba₃InAs₃, in space group Pnma."]}, "run_times": {"this_property": ["r²SCAN single point (28 atoms, 12 k-points): 27 s on 4 vCPUs (AMD EPYC).", "r²SCAN single point (28 atoms, 48 k-points): 27 s on 16 vCPUs (AMD EPYC).", "r²SCAN single point with band energies, 4 runs (28 atoms, 12 k-points): from 15 s (bands at 15 k-points) to 27 s (bands at 43 k-points) on 16 vCPUs (AMD EPYC), summing to 89 s.", "r²SCAN+SOC single point with band energies (28 atoms, 12 k-points, with a search for the band edges over many further k-points): 48 s on 16 vCPUs (AMD EPYC).", "Together these used 46 vCPU-minutes."]}}